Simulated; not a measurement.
{"formula": "Eu3InO", "space_group": "Pm-3m", "property": "dilute substitutional solute", "of": {"solute": "Te"}, "method": {"name": "r²SCAN+rVV10 supercell, relaxed in a fixed cell and corrected for its strain", "program": "dft", "known_error": "In pure non-magnetic metals, plain r²SCAN missed 22 measured heats of solution by 0.13 eV on average and up to 0.5, 32 changes of volume by 0.6 Å³ and up to 3.8, with transition metals' the worst, and 18 bindings with a vacancy by 0.07 eV and up to 0.2, and all three heats at saturation were 0.3 to 0.7 eV too high; no compound was checked; no magnet was checked in this functional."}, "notes": ["One atom of Te took the place of one of In or Eu or O in a ferromagnetic supercell of 50 atoms that repeats every 11.2 Å, and the atoms were relaxed in the fixed cell. Each of three unlike sites was calculated.", "The remaining notes are on the crystal's structure and ground state.", "r²SCAN puts Eu's filled 4f levels too high, which narrows the gap of a compound of divalent Eu or closes it, and its volume can be 5% too small. It also binds trivalent Eu too weakly, by about 0.6 eV for each Eu atom beyond its usual error, in our test against measurement."], "caution": "Some of these results are doubtful; see the notes after them.", "values": {"replaces": "In", "heat_of_solution_from_its_element_eV": -4.06, "chemical_potential_of_the_replaced_atom_for_that_heat_from_its_element_eV": -1.59, "heat_of_solution_at_saturation_eV": -0.12, "change_of_volume_Å3_per_solute_atom": -3.2}, "structure": {"cell": {"a": 4.996}, "sites": [["Eu", "3c", 0, 0.5, 0.5], ["In", "1a", 0, 0, 0], ["O", "1b", 0.5, 0.5, 0.5]], "relaxed_in": "r²SCAN+rVV10", "starting_structure": "a calculated one from the Materials Project"}, "ground_state": {"method": "r²SCAN+rVV10", "program": "dft", "energy_above_hull_meV_per_atom": 0, "magnetic_order": "ferromagnetic", "kind_of_order_is_decided_in_this_method": false}, "notes_on_the_results": {"notes": ["Its heat of solution on In is −4.06 eV, counted from trigonal Te (space group P3_121), so dissolving it gives off heat. That is for the growth of the host that favours the solute most, with a chemical potential, counted from the element at 0 K, of −1.59 eV for In, in equilibrium with elemental Eu and solid EuO from the Materials Project. The heat would be −0.62 eV on Eu and −0.12 eV on O, in the growth that favours each. So those differences needn't be site preferences. The Te prefers the site of In to that of Eu by 3.81 eV where the host is grown poorest in In, the site of In to that of Eu by 2.73 eV where it is poorest in Eu, and the site of In to that of Eu by 3.72 eV where it is poorest in O. At saturation the heat on In is −0.12 eV, with chemical potentials, counted from the elements at 0 K, of −3.95 eV for Te and −1.59 eV for In, in equilibrium with elemental Eu, solid EuO from the Materials Project and solid EuTe from the Materials Project. With little or no cost even then, it may dissolve far beyond the dilute limit, or form a compound that isn't listed.", "With the Te on In, relaxing moves the nearest atoms: 12 Eu by 0.03 Å outwards. The Te stays on the site, and as nearest neighbours has 12 Eu at 3.56 Å. By the cell's stress and the host's bulk modulus, each atom of Te would shrink the crystal by 3.2 Å³, or 13% of a mean atom's volume. The Te has next to no moment. It changes the crystal's net moment by −1.01 μB.", "On Eu the Te would change the volume by +12.4 Å³, ends 1.35 Å off the site, and has 2 In at 3.02 Å, 7 Eu at 3.05 to 3.49 Å and 2 O at 3.24 Å. On O it would change the volume by +69.8 Å³, and has 6 Eu at 2.85 Å.", "No site between the atoms was calculated. Each cell was relaxed again after the Te had been pushed 0.3 Å off its place, so that no symmetry could hold it. That lowered the cell's energy by 0.35 eV for the lone Te on Eu, and the results above are for that form. A lower form may still have been missed. Zero-point motion and the entropy of vibrations are left out.", "The remaining notes are on the crystal's structure and ground state.", "The magnetic order is undecided, since the lowest states are too close to rank with confidence.", "r²SCAN+rVV10 can choose the wrong magnetic order in a metal."]}, "run_times": {"this_property": ["Choice of a supercell: 2 s on 16 vCPUs (AMD EPYC).", "r²SCAN+rVV10 single point, 3 runs (5 atoms, 1,440 k-points, spin-polarised): 1.7 to 2.3 min each on 4 vCPUs (Intel Xeon), summing to 6.3 min.", "r²SCAN+rVV10 single point, 3 runs (50 atoms, 144 k-points, spin-polarised): 15 to 17 min each on 16 vCPUs (Intel Xeon), summing to 46 min.", "r²SCAN+rVV10 single point (50 atoms, 144 k-points, spin-polarised): 25 min on 32 vCPUs (Intel Xeon).", "r²SCAN+rVV10 relaxation in a fixed cell, 10 runs (50 atoms, 18 k-points, spin-polarised): from 2.4 min (4 steps) to 12 min (8 steps) on 16 vCPUs (Intel Xeon), summing to 55 min.", "Together these used 41 vCPU-hours.", "Its runs, timed or not, include those on the perfect crystal, but not any shared ones behind its elements' energies and its competing phases."]}}